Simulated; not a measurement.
{"formula": "SrHfO3", "space_group": "Pm-3m", "property": "Raman spectrum", "method": {"name": "harmonic modes at Γ, from force constants and Born charges by perturbation theory in r²SCAN", "program": "The DFT code, with our own scripts for the modes and their symmetries", "known_error": "In our tests on 40 insulators, half of 110 measured Raman lines were met within 1.4%, and nine in ten within 7%."}, "notes": ["The values leave out spin–orbit coupling.", "The remaining notes are on the crystal's structure and ground state.", "The gap in r²SCAN is typically 20 to 30% too narrow, by our tests."], "caution": "Some of these results are doubtful; see the notes after them.", "structure": {"cell": {"a": 4.118}, "sites": [["Sr", "1a", 0, 0, 0], ["Hf", "1b", 0.5, 0.5, 0.5], ["O", "3c", 0, 0.5, 0.5]], "relaxed_in": "r²SCAN", "starting_structure": "a calculated one from the Materials Project"}, "values": {"lines_allowed_by_symmetry": 0, "strongest_line_cm-1": null, "strongest_line_percent_of_area": null, "strongest_line_efficiency_1e-9_per_cm_per_sr": 0, "total_efficiency_1e-9_per_cm_per_sr": 0, "lines": [], "optical_modes_by_where_symmetry_allows_them": {"infrared": "3T1u", "neither Raman nor infrared": "T2u"}, "mean_electronic_permittivity": 4.07}, "ground_state": {"method": "r²SCAN", "program": "dft", "energy_above_hull_meV_per_atom": 39, "magnetic_order": "none"}, "notes_on_the_results": {"notes": ["There is no first-order Raman line. Weaker scattering by pairs of phonons isn't calculated.", "The lowest frequency is too near zero to tell whether the crystal would distort, since for such a vibration a real one under 30 cm⁻¹ can't be told from an imaginary one.", "An imaginary mode, T1u at 15i cm⁻¹, isn't Raman-active, and so isn't among the lines.", "Its harmonic spectrum, by frozen waves, has a mode of 170i cm⁻¹ at R, so the crystal may distort at 0 K, and all of this is for the undistorted structure.", "The remaining notes are on the crystal's structure and ground state.", "The crystal lies 39 meV per atom above another structure of this formula, one from the Materials Project in space group Pnma."]}, "run_times": {"this_property": ["r²SCAN DFPT Γ-point phonons, permittivity and Born charges with their ground state (5 atoms, 128 k-points, further k-points of its own for the field's response): 21 s on 4 vCPUs (AMD EPYC)."]}}